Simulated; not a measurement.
{"formula": "La6Ge3TeSe2", "space_group": "C2/m", "property": "Bader charges", "method": {"name": "r²SCAN+rVV10, with Bader's analysis of the density", "program": "our DFT code", "known_error": "In our tests on over 100 crystals, our DFT code's and VASP's mean charges of an element differed by 0.01 e in the median, and by about 0.3 e at most, in perchlorates, where our DFT code's match a calculation with all the electrons."}, "notes": ["A Bader charge is not an oxidation state: in a salt it's usually smaller, and in an alloy it also counts how the atoms share the space.", "Our own script averages the atoms' charges, and gives any maximum of the density on a bond between two like atoms of a non-metal or metalloid to those atoms.", "Electrons between the atoms, as in an electride, count as an atom's unless the density has a maximum there.", "The values leave out spin–orbit coupling."], "caution": "The crystal's structure or ground state is in some doubt; see the notes after the results.", "structure": {"cell": {"a": 19.325, "b": 4.419, "c": 8.881, "beta": 103.57}, "sites": [["La", "4i", 0.1645, 0, 0.0895], ["La", "4i", 0.173, 0, 0.5793], ["La", "4i", 0.4983, 0, 0.7661], ["Ge", "2a", 0, 0, 0], ["Ge", "4i", 0.3343, 0, 0.6682], ["Te", "2c", 0, 0, 0.5], ["Se", "4i", 0.3324, 0, 0.1654]], "relaxed_in": "r²SCAN+rVV10", "starting_structure": "a calculated one from the Alexandria database"}, "values": {"mean_charges_e": {"La": 1.59, "Ge": -1.83, "Te": -1.29, "Se": -1.38}, "mean_basin_volumes_Å3": {"La": 24.0, "Ge": 37.0, "Te": 41.6, "Se": 36.0}}, "ground_state": {"method": "r²SCAN+rVV10", "program": "our DFT code", "energy_above_hull_meV_per_atom": 18, "magnetic_order": "none"}, "notes_on_the_results": {"notes": ["The remaining notes are on the crystal's structure and ground state.", "The ground state's bands, in r²SCAN+rVV10, touch or overlap only slightly, and that functional can close a real gap."]}, "run_times": {"this_property": ["Our DFT code, r²SCAN+rVV10 single point with Bader charges (12 atoms, 288 k-points): 31 s on 16 vCPUs (AMD EPYC)."]}}